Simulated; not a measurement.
{"formula": "La", "space_group": "Fm-3m", "property": "electron–phonon coupling and superconductivity", "method": {"name": "An attempt at harmonic phonons and their coupling to the electrons by linear response in r²SCAN, without spin–orbit coupling", "program": "dft", "known_error": "In our tests, several metals that have been made had an imaginary phonon in PBEsol, and of the 48 that didn't, three had one in r²SCAN."}, "notes": ["The remaining notes are on the crystal's structure and ground state.", "A real form can lie above another if it is made at high pressure or temperature. DFT can also misrank two forms, as r²SCAN puts rutile above anatase, and hcp Co above bcc."], "structure": {"cell": {"a": 5.286}, "sites": [["La", "4a", 0, 0, 0]], "relaxed_in": "r²SCAN", "starting_structure": "a measured one from the Crystallography Open Database"}, "values": {"electron_phonon_coupling_lambda": null, "superconducting_temperature_K": null}, "measured": ["The measured superconducting critical temperature is about 6 K (quoted by Hamlin et al., arXiv:cond-mat/0601213, 2006)."], "ground_state": {"method": "r²SCAN", "program": "dft", "energy_above_hull_meV_per_atom": 12, "magnetic_order": "none"}, "notes_on_the_results": {"notes": ["No value is given. In r²SCAN it has an imaginary harmonic phonon, of 2.4i meV at q = (0.5, 0.5, 0.5) in the reciprocal axes of the cell that is given. The crystal may distort, or be held by its atoms' own motion, or the functional may be wrong. A mode this small can also come from too few k-points. Over the two modes of that frequency, La has 100% of the atoms' mean square displacement. Of the mean square motion between La and its nearest neighbours (La), 17% is along the bonds and the rest across them.", "The remaining notes are on the crystal's structure and ground state.", "Another structure of this formula, a measured one (COD 9008525) in space group P6_3/mmc, lies 11 meV per atom below the crystal."]}, "run_times": {"this_property": ["r²SCAN single point (1 atom, 6×6×6 k-mesh): 5 s on 4 vCPUs (AMD EPYC).", "r²SCAN relaxation, 2 runs (1 atom, 4 steps): 7 s (14×14×14 k-mesh) and 8 s (18×18×18 k-mesh) on 4 vCPUs (AMD EPYC).", "r²SCAN DFPT electron–phonon coupling with its ground state, Boltzmann resistivity and Eliashberg equations, stopped early after an imaginary phonon (1 atom, 12×12×12 k-mesh, 4×4×4 q-mesh): 2.3 min on 16 vCPUs (AMD EPYC).", "Together these used 38 vCPU-minutes."]}}